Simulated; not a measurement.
{"formula": "FeNiRh2", "space_group": "I4/mmm", "property": "altermagnetism and spin splitting", "method": {"name": "r²SCAN", "program": "dft", "known_error": "Its classing of a given order agreed with a second analysis for all 137 antiferromagnets in our tests, so it is as sure as the calculated order and structure."}, "notes": ["These values belong to the calculated collinear order, which may well not be the real one, and another order would have others.", "The remaining notes are on the crystal's structure and ground state.", "r²SCAN puts the magnetic metals Cr, Fe and Co too low in energy beside many of their compounds, so one that has been made can seem unstable, most of all where that element is among its competing phases.", "r²SCAN can give a metal moments that are too large, or that the real one lacks, and can choose the wrong order."], "caution": "The crystal's structure or ground state is in some doubt; see the notes after the results.", "values": {"is_altermagnet": false, "largest_spin_moment_within_a_sphere_μB": 3.28}, "structure": {"cell": {"a": 3.846, "c": 6.872}, "sites": [["Fe", "2a", 0, 0, 0], ["Ni", "2b", 0, 0, 0.5], ["Rh", "4d", 0, 0.5, 0.25]], "relaxed_in": "r²SCAN", "starting_structure": "a calculated one from the Alexandria database"}, "ground_state": {"method": "r²SCAN", "program": "dft", "energy_above_hull_meV_per_atom": 52, "magnetic_order": "antiferromagnetic"}, "notes_on_the_results": {"notes": ["In the calculated order, spins are opposed in half of the Fe–Ni pairs at 2.72 Å and in none at 3.44 Å. The real crystal's pattern can be another.", "It isn't an altermagnet, since a translation takes one spin's atoms to the other's, which makes the two spins' bands the same at every k-point. None of the orders that were searched is one.", "The remaining notes are on the crystal's structure and ground state.", "A non-collinear magnetic order, of which none was calculated, is likely to be lower.", "In its magnetic order, a distortion strains the crystal by up to 0.3%, which is averaged out in the structure that is given."]}}